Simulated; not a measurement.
{"formula": "MnBr2", "space_group": "R-3m", "property": "orbital make-up of the electronic states", "method": {"name": "r²SCAN+U+rVV10 (U = 1.7 eV on Mn), with Löwdin's projections of the states", "program": "our DFT code", "known_error": "In our tests on eleven compounds of Cr to Ni, VASP's U, which acts on other orbitals than our DFT code's, gave the d states 1 to 9 points more of the valence edge, in one made the lowest empty state another band's, and moved the d states' centre up by up to 0.4 eV and the anion's p down by up to 0.6 in the five where those were compared, while another choice of orbitals often changes a share by 10 to 60% of itself."}, "notes": ["Our DFT code projects the states on free atoms' orbitals, made orthogonal by Löwdin's method, and our own script averages over energy, so counts and shares are approximate.", "A shell's centre is the mean energy of the middle 80% of its filled states, over all its element's atoms, and its marks are the means around their 10% and 90% points. Its count includes its share of the bonds, so a formally empty shell has one too.", "Energies are from the valence-band top, and states are counted down to −12 eV, or −17 for Br 4p. A shell may have gaps between its marks, so its centre is a mean and needn't be a level. Weight in a distant band can pull a mark far out, and the centre too.", "The U lowers the filled states of the shell that it acts on and raises the empty ones, so these figures depend on its size.", "The shares of the highest filled and the lowest empty state are means over any states that are degenerate with them. Those within 0.3 eV can differ, since a flatter band nearby can outweigh that state.", "The rest of the states lies in shells that aren't named, such as most elements' outer s, or in no orbital, as between the atoms. Most metals' empty p shells aren't projected on, so their neighbours' counts and shares take in part of that weight.", "These states are calculated without spin–orbit coupling, which would split Br 4p.", "The remaining notes are on the crystal's structure and ground state.", "In our tests on five chlorides and bromides, the gap in r²SCAN with a U was up to 1.5 eV too narrow.", "r²SCAN+U+rVV10 can choose the wrong magnetic order, or give one to a crystal that really has none."], "structure": {"cell": {"a": 3.862, "c": 18.772}, "sites": [["Mn", "3a", 0, 0, 0], ["Br", "6c", 0, 0, 0.2525]], "relaxed_in": "r²SCAN+U+rVV10 (U = 1.7 eV on Mn)", "starting_structure": "a calculated one from the Materials Project"}, "values": {"filled_shells": {"Mn 3d": {"electrons_per_atom": 5.2, "centre_eV": -3.29, "lower_mark_eV": -4.3, "upper_mark_eV": -1.2}, "Br 4p": {"electrons_per_atom": 5.6, "centre_eV": -2.26, "lower_mark_eV": -4.0, "upper_mark_eV": -0.6}}, "shares_within_0.3_eV_of_the_valence_band_top_percent": {"Br 4p": 77, "Mn 3d": 23, "the rest": 1}, "shares_within_0.3_eV_of_the_conduction_band_bottom_percent": {"Mn 3d": 87, "Br 4p": 2, "the rest": 11}, "shares_of_the_highest_filled_state_percent": {"Br 4p": 78, "Mn 3d": 22}, "shares_of_the_lowest_empty_state_percent": {"Mn 3d": 85, "Br 4p": 1, "the rest": 13}}, "ground_state": {"method": "r²SCAN+U+rVV10", "program": "our DFT code", "energy_above_hull_meV_per_atom": 0, "magnetic_order": "antiferromagnetic"}, "run_times": {"this_property": ["Our DFT code, r²SCAN+U+rVV10 single point with density of states (6 atoms, 8×8×8 k-mesh, 17×17×17 k-mesh for the density of states, spin-polarised): 25 s on 16 vCPUs (AMD EPYC)."]}}